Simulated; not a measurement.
{"formula": "FeS2", "space_group": "Pa-3", "property": "the electronic and static permittivities, Born charges and optical vibrations at Γ", "method": {"name": "the dielectric response, starting from the crystal as relaxed in r²SCAN+rVV10", "program": "our DFT code", "run_in": "r²SCAN+rVV10", "as_run": ["Our DFT code calculated the response to a field by perturbation theory in r²SCAN, and the vibrations at Γ from displacements in r²SCAN+rVV10, for the relaxed crystal."], "by_quantity": ["birefringence: r²SCAN, of the electrons alone, at long wavelengths; in size", "electronic permittivity: r²SCAN", "refractive index: r²SCAN, of the electrons alone, at long wavelengths"], "in_general": "Perturbation theory gives the electronic permittivity and, except in most magnets, the Born charges. Where it can't take the ground state's functional, another stands in. Harmonic vibrations give the ions' part. Against measurements, r²SCAN's electronic permittivity was typically 5% off (HSE06's 2%), at worst 31% high or 66% low, and the top frequency 3%. Across 120 crystals, r²SCAN's static permittivity was typically 4% off below 20, and 21% above. Our DFT code gives the electrons' response and force constants. A repeat uses VASP. Our own scripts take slopes where runs give only forces or Berry phases, impose symmetry and sum rules, find the modes, and apply Gonze and Lee's formulas.", "caveats": ["In our tests r²SCAN's ε∞ was 7% above measurement in GaAs, but 29% in Cu₂O, whose band edge has d states."]}, "notes": ["Our DFT code calculated the response to a field by perturbation theory in r²SCAN, and the vibrations at Γ from displacements in r²SCAN+rVV10, for the relaxed crystal."], "caution": "Some of these results are doubtful; see the notes after them.", "structure": {"cell": {"a": 5.386}, "sites": [["Fe", "4a", 0, 0, 0], ["S", "8c", 0.3847, 0.3847, 0.3847]], "relaxed_in": "r²SCAN+rVV10", "starting_structure": "a measured one from the Crystallography Open Database"}, "values": {"electronic_permittivity": "15.15 (in r²SCAN)", "static_permittivity": 18.6, "refractive_index": "3.892 (in r²SCAN)", "birefringence": "0 (in r²SCAN)", "lowest_optical_vibration_at_Γ_in_cm⁻¹": 222, "highest_vibration_at_Γ_without_the_longitudinal_shift_in_cm⁻¹": 453, "highest_vibration_at_Γ_with_the_longitudinal_shift_in_cm⁻¹": 453}, "notes_on_the_results": {"notes": ["Electronic permittivity ε∞, with the ions held: 15.15. Well below the gap and above the vibrations, the mean gives a refractive index of 3.892. In r²SCAN, whose gaps are usually too narrow, the least direct gap is only 0.94 eV, so the index and the figures that follow from it may be too large. In our tests r²SCAN's ε∞ was 7% above measurement in GaAs, but 29% in Cu₂O, whose band edge has d states.", "Born charges in e, as means over directions: Fe −3.58 (principal values −4.06, −3.35 and −3.35), S +1.79 (principal values +1.67, +1.67 and +2.03).", "Static permittivity, with the ions free and the cell held: 18.6. Of the 3.46 that the ions add to the mean, 2.90 comes from the vibration at 408 cm⁻¹ (kinetic energy 54% Fe and 46% S). The lowest vibration that adds 0.1 or more is at 295 cm⁻¹ (82% Fe and 18% S), and adds 0.14. The polar vibrations' mean frequency, weighted by what each adds and taken over inverse squares, is 396 cm⁻¹.", "Optical vibrations at Γ, without the longitudinal shift, in cm⁻¹: 222, 224* (×3), 250 (×2), 295* (×3), 346, 352 (×2), 359* (×3), 360 (×3), 377 (×2), 381* (×3), 390 (×3), 399, 408* (×3), 453 (×3). Those marked * are infrared-active. The lowest one's kinetic energy is 70% Fe and 30% S, and the highest one's 100% S. With the field that a long polar wave brings, the polar vibrations reach 448 cm⁻¹ at most, so the highest frequency is still the 453 of one that isn't polar."], "on_the_method": {"caveats": ["In r²SCAN, whose gaps are usually too narrow, the least direct gap is only 0.94 eV, so the index and the figures that follow from it may be too large."]}}, "run_times": {"this_calculation": ["Our DFT code, r²SCAN+rVV10 finite-difference Γ-point phonons with their ground state (12 atoms, 128 k-points): 1.8 min on 16 vCPUs (Intel Xeon).", "Our DFT code, r²SCAN DFPT permittivity and Born charges with their ground state (12 atoms, 128 k-points, 128-point k-mesh for the field's response in a reduced basis, 768-point k-mesh for the sum of the electric susceptibility): 57 s on 16 vCPUs (Intel Xeon).", "Together these used 43 vCPU-minutes."]}}